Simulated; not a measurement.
{"formula": "La5RhIr2", "space_group": "Cmcm", "property": "orbital make-up of the electronic states", "method": {"name": "r²SCAN, with Löwdin's projections of the states", "program": "our DFT code", "known_error": "In our tests on 61 crystals, our DFT code and VASP agreed within 0.05 eV on a centre and 1 point on a share nine times in ten, but another choice of orbitals often changes a share by 10 to 60% of itself, and typically moves a centre by 0.1 eV, or by 0.3 for an early metal's d and 0.7 for a metal's p."}, "notes": ["Our DFT code projects the states on free atoms' orbitals, made orthogonal by Löwdin's method, and our own script averages over energy, so counts and shares are approximate.", "A shell's centre is the mean energy of the middle 80% of its filled states, over all its element's atoms, and its marks are the means around their 10% and 90% points. Its count includes its share of the bonds, so a formally empty shell has one too.", "Energies are from the Fermi level, and states are counted down to −12 eV, or −17 for La 5d. A shell may have gaps between its marks, so its centre is a mean and needn't be a level. Weight in a distant band can pull a mark far out, and the centre too.", "Densities of states are of both spins, and are converged to about 5%, except beside narrow peaks and in dips. Those at the Fermi level are averaged over about 0.1 eV, so beside a steep edge they take in its tail.", "The rest of the states lies in shells that aren't named, such as most elements' outer s, or in no orbital, as between the atoms. Most metals' empty p shells aren't projected on, so their neighbours' counts and shares take in part of that weight.", "The d shell of La is wide enough to take in part of the neighbours' states, so its weight in the filled states and at the Fermi level can be too high.", "The f shell of La is empty in the free atom, so its count is mixed in from other states, and its weight in the filled states and at the Fermi level depends much on the projection.", "These states are calculated without spin–orbit coupling, which would split Ir 5d."], "values": {"filled_shells": {"La 5d": {"electrons_per_atom": 2.0, "centre_eV": -2.2, "lower_mark_eV": -3.6, "upper_mark_eV": -0.3}, "La 4f": {"electrons_per_atom": 0.2, "centre_eV": -2.32, "lower_mark_eV": -3.1, "upper_mark_eV": -0.5}, "Rh 4d": {"electrons_per_atom": 8.4, "centre_eV": -2.64, "lower_mark_eV": -3.3, "upper_mark_eV": -2.2}, "Ir 5d": {"electrons_per_atom": 8.0, "centre_eV": -2.78, "lower_mark_eV": -3.4, "upper_mark_eV": -2.2}}, "states_at_the_fermi_level_per_eV_per_atom": 0.63, "mean_states_per_eV_per_atom_in_ranges_from_the_fermi_level": {"−1.5 to 0 eV": 0.53, "−0.3 to 0 eV": 0.59, "0 to 0.3 eV": 0.65, "0 to 1.5 eV": 1.2}, "shares_at_the_fermi_level_percent": {"La 5d": 66, "La 4f": 5, "Ir 5d": 4, "Rh 4d": 2, "the rest": 23}, "states_at_the_fermi_level_per_eV_per_atom_of_its_element": {"La 5d": 0.67, "La 4f": 0.051, "Rh 4d": 0.12, "Ir 5d": 0.093}}, "structure": {"cell": {"a": 5.707, "b": 13.395, "c": 14.083}, "sites": [["La", "4c", 0, 0.2475, 0.25], ["La", "8f", 0, 0.1726, 0.5669], ["La", "8f", 0, 0.4496, 0.6184], ["Rh", "4c", 0, 0.7046, 0.25], ["Ir", "8f", 0, 0.3523, 0.061]], "relaxed_in": "r²SCAN", "starting_structure": "a calculated one from the Alexandria database"}, "ground_state": {"method": "r²SCAN", "program": "our DFT code", "energy_above_hull_meV_per_atom": 69, "magnetic_order": "none"}, "notes_on_the_results": {"notes": ["Within 1.5 eV of the Fermi level the density of states, per eV and atom and averaged over about 0.1 eV, is highest (1.55) at +1.15 eV. Within 1.5 eV of the Fermi level it is lowest (0.22) at −1.35 eV."]}, "run_times": {"this_property": ["Our DFT code, r²SCAN single point with density of states (16 atoms, 147 k-points, 845-point k-mesh for the density of states): 4.2 min on 16 vCPUs (Intel Xeon)."]}}